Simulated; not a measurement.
{"formula": "TiNiSb", "space_group": "F-43m", "property": "formation and cohesive energy", "units": {"formation energy": "eV per atom", "cohesive energy": "eV per atom"}, "notes": ["The measured volume is a single paper's, mostly at room temperature, and other papers' can differ from it by 1 or 2%.", "These energies are for 0 K, without zero-point motion, and without spin–orbit coupling unless their method names it.", "The starting structure is a measured one from the Crystallography Open Database, with 3 atoms in the primitive cell.", "Each ground state has the lowest of a few collinear magnetic orders, which needn't be the real crystal's.", "A method without structure_from relaxed the crystal itself. Its time sums all of its runs on this crystal, with any search of magnetic orders. A method with structure_from starts from that ground state, whose runs its time leaves out, and so does one with relaxed_again_from, which then relaxes the crystal by its own method. Runs on elements and free atoms, which many crystals share, are mostly left out too. Machines differ, so like runs' times can differ severalfold. K-points are counted before symmetry."], "notes_on_several_methods": [{"methods": ["HSE06", "HSE06+D3", "HSEsol", "r²SCAN0", "HSE06, corrected for spin–orbit coupling"], "note": "Elemental Ni's magnetic order and energy are in doubt, since its d orbitals have several states. In our tests in HSE06, a ferromagnet of lower symmetry lay 0.05 eV per atom below the cubic one that was compared."}], "calculated": {"the local density approximation": [{"method": "LDA", "program": "our DFT code", "notes": ["Its PAW files were made for PBE, and in tests two programs' LDA formation energies typically differed by 0.01 eV per atom, and by 0.02 in oxides."], "values": {"formation energy": -0.563}, "volume_above_measured_percent": -3.1, "magnetic_order": "none", "vCPU_hours": 0.15, "longest_run": "Our DFT code, LDA relaxation (3 atoms, 16×16×16 k-mesh, 3 steps): 27 s on 4 vCPUs (Intel Xeon)"}], "GGAs": [{"method": "AM05", "program": "VASP 6.6.1", "values": {"formation energy": -0.524}, "volume_above_measured_percent": -0.6, "magnetic_order": "none"}, {"method": "BLYP", "program": "our DFT code", "values": {"formation energy": -0.422}, "volume_above_measured_percent": 8.9, "magnetic_order": "none", "vCPU_hours": 0.19, "longest_run": "Our DFT code, BLYP single point (6 atoms, 256 k-points, spin-polarised, light settings): 58 s on 4 vCPUs (AMD EPYC)"}, {"method": "PBE", "program": "VASP 6.6.1", "values": {"formation energy": -0.488}, "volume_above_measured_percent": 3.9, "magnetic_order": "none"}, {"method": "PBE", "program": "our DFT code", "values": {"formation energy": -0.492}, "volume_above_measured_percent": 3.8, "magnetic_order": "none", "vCPU_hours": 0.23, "longest_run": "Our DFT code, PBE relaxation (3 atoms, 16×16×16 k-mesh, 4 steps): 41 s on 4 vCPUs (Intel Xeon)"}, {"method": "PBEsol", "program": "our DFT code", "values": {"formation energy": -0.538}, "volume_above_measured_percent": -0.3, "magnetic_order": "none", "vCPU_hours": 0.17, "longest_run": "Our DFT code, PBEsol single point (6 atoms, 432 k-points, spin-polarised, light settings): 27 s on 4 vCPUs (AMD EPYC)"}, {"method": "PBEsol", "program": "VASP 6.6.1", "values": {"formation energy": -0.533}, "volume_above_measured_percent": -0.2, "magnetic_order": "none"}, {"method": "revPBE", "program": "our DFT code", "values": {"formation energy": -0.474}, "volume_above_measured_percent": 5.7, "magnetic_order": "none", "vCPU_hours": 0.21, "longest_run": "Our DFT code, revPBE single point (6 atoms, 432 k-points, spin-polarised, light settings): 52 s on 4 vCPUs (AMD EPYC)"}, {"method": "RPBE", "program": "our DFT code", "values": {"formation energy": -0.468}, "volume_above_measured_percent": 6.4, "magnetic_order": "none", "vCPU_hours": 0.33, "longest_run": "Our DFT code, RPBE single point (6 atoms, 432 k-points, spin-polarised, light settings): 1.7 min on 4 vCPUs (Intel Xeon)"}], "GGAs with dispersion forces": [{"method": "BEEF-vdW", "program": "VASP 6.6.1", "values": {"formation energy": -0.432}, "volume_above_measured_percent": 5.1, "magnetic_order": "none, undecided"}, {"method": "optB86b-vdW", "program": "VASP 6.6.1", "values": {"formation energy": -0.498}, "volume_above_measured_percent": 1.7, "magnetic_order": "none"}, {"method": "optB88-vdW", "program": "VASP 6.6.1", "values": {"formation energy": -0.486}, "volume_above_measured_percent": 3.5, "magnetic_order": "none"}, {"method": "PBE+D3", "program": "our DFT code", "values": {"formation energy": -0.525}, "volume_above_measured_percent": -0.3, "magnetic_order": "none", "vCPU_hours": 0.17, "longest_run": "Our DFT code, PBE+D3 single point (6 atoms, 432 k-points, spin-polarised, light settings): 23 s on 4 vCPUs (Intel Xeon)"}, {"method": "rev-vdW-DF2", "program": "VASP 6.6.1", "values": {"formation energy": -0.495}, "volume_above_measured_percent": 2.1, "magnetic_order": "none"}, {"method": "revPBE+D3", "program": "our DFT code", "values": {"formation energy": -0.536}, "volume_above_measured_percent": -2.2, "magnetic_order": "none", "vCPU_hours": 0.19, "longest_run": "Our DFT code, revPBE+D3 single point (6 atoms, 432 k-points, spin-polarised, light settings): 35 s on 4 vCPUs (Intel Xeon)"}, {"method": "rVV10", "program": "VASP 6.6.1", "values": {"formation energy": -0.399}, "volume_above_measured_percent": 5.9, "magnetic_order": "none"}, {"method": "vdW-DF-cx", "program": "VASP 6.6.1", "values": {"formation energy": -0.514}, "volume_above_measured_percent": 0.4, "magnetic_order": "none"}, {"method": "vdW-DF2", "program": "VASP 6.6.1", "values": {"formation energy": -0.33}, "volume_above_measured_percent": 12.3, "magnetic_order": "none, undecided"}, {"method": "vdW-DF3-opt2", "program": "VASP 6.6.1", "values": {"formation energy": -0.498}, "volume_above_measured_percent": 1.7, "magnetic_order": "none"}], "meta-GGAs": [{"method": "LAK", "program": "VASP 6.6.1", "values": {"formation energy": -0.433}, "volume_above_measured_percent": 6.6, "magnetic_order": "antiferromagnetic", "notes_on_the_results": {"notes": ["Its formation energy is from ω-Ti (space group P6/mmm, ferrimagnetic in LAK, unlike the real metal; LAK puts this form 16 meV per atom lower than hcp Ti), ferromagnetic fcc Ni (space group Fm-3m) and rhombohedral Sb (space group R-3m)."]}}, {"method": "MS2", "program": "VASP 6.6.1", "values": {"formation energy": -0.526}, "volume_above_measured_percent": 0.6, "magnetic_order": "none, undecided"}, {"method": "revTPSS", "program": "VASP 6.6.1", "notes": ["In our tests this functional took one or more elements, which it isn't run on, to energies that seem too low by over 0.1 eV per atom. A compound could do the same."], "values": {"formation energy": -0.52}, "volume_above_measured_percent": -0.2, "magnetic_order": "none"}, {"method": "r²SCAN", "program": "our DFT code", "values": {"formation energy": -0.557, "cohesive energy": 4.52}, "volume_above_measured_percent": 2.0, "magnetic_order": "antiferromagnetic", "vCPU_hours": 1.0, "longest_run": "Our DFT code, r²SCAN relaxation (6 atoms, 2,048 k-points, spin-polarised, 5 steps): 84 s on 16 vCPUs (AMD EPYC)", "notes_on_the_results": {"notes": ["Its formation energy is from ω-Ti (space group P6/mmm, lower in r²SCAN than its usual form), ferromagnetic fcc Ni (space group Fm-3m) and rhombohedral Sb (space group R-3m)."]}}, {"method": "r²SCAN", "program": "VASP 6.6.1", "values": {"formation energy": -0.553, "cohesive energy": 4.5}, "volume_above_measured_percent": 2.1, "magnetic_order": "antiferromagnetic", "notes_on_the_results": {"notes": ["Its formation energy is from ω-Ti (space group P6/mmm, lower in r²SCAN than its usual form), ferromagnetic fcc Ni (space group Fm-3m) and rhombohedral Sb (space group R-3m)."]}}, {"method": "r²SCAN+D3", "program": "our DFT code", "values": {"formation energy": -0.574}, "volume_above_measured_percent": -0.1, "magnetic_order": "antiferromagnetic", "vCPU_hours": 0.72, "longest_run": "Our DFT code, r²SCAN+D3 single point (6 atoms, 432 k-points, spin-polarised, light settings): 55 s on 4 vCPUs (AMD EPYC)"}, {"method": "r²SCAN+D4", "program": "our DFT code", "values": {"formation energy": -0.566}, "volume_above_measured_percent": 0.8, "magnetic_order": "antiferromagnetic", "vCPU_hours": 0.53, "longest_run": "Our DFT code, r²SCAN+D4 single point (6 atoms, 432 k-points, spin-polarised, light settings): 82 s on 4 vCPUs (AMD EPYC)"}, {"method": "r²SCAN+rVV10", "program": "our DFT code", "values": {"formation energy": -0.564, "cohesive energy": 4.77}, "volume_above_measured_percent": 0.7, "magnetic_order": "antiferromagnetic", "vCPU_hours": 0.74, "longest_run": "Our DFT code, r²SCAN+rVV10 single point (6 atoms, 432 k-points, spin-polarised, light settings): 3.2 min on 4 vCPUs (Intel Xeon)", "notes_on_the_results": {"notes": ["Its formation energy is from ω-Ti (space group P6/mmm, lower in r²SCAN+rVV10 than its usual form), ferromagnetic fcc Ni (space group Fm-3m) and rhombohedral Sb (space group R-3m)."]}}, {"method": "r²SCAN+rVV10, corrected for spin–orbit coupling", "program": "our DFT code", "structure_from": "r²SCAN+rVV10", "spin_orbit_shift_from": {"formation energy": "r²SCAN+rVV10+SOC in our DFT code"}, "values": {"formation energy": -0.561}, "vCPU_hours": 0.65, "longest_run": "Our DFT code, r²SCAN+rVV10+SOC single point with density of states (6 atoms, 196 k-points, 1,568-point k-mesh for the density of states): 2.4 min on 16 vCPUs (Intel Xeon)", "notes_on_the_results": {"notes": ["Its formation energy is from ω-Ti (space group P6/mmm, lower in r²SCAN+rVV10 than its usual form), ferromagnetic fcc Ni (space group Fm-3m) and rhombohedral Sb (space group R-3m)."]}}, {"method": "r²SCAN, corrected for spin–orbit coupling", "program": "our DFT code", "structure_from": "r²SCAN", "spin_orbit_shift_from": {"formation energy": "r²SCAN+SOC in our DFT code"}, "values": {"formation energy": -0.554}, "vCPU_hours": 0.31, "longest_run": "Our DFT code, r²SCAN+SOC single point with density of states (6 atoms, 196 k-points, 1,568-point k-mesh for the density of states): 70 s on 16 vCPUs (AMD EPYC)", "notes_on_the_results": {"notes": ["Its formation energy is from ω-Ti (space group P6/mmm, lower in r²SCAN than its usual form), ferromagnetic fcc Ni (space group Fm-3m) and rhombohedral Sb (space group R-3m)."]}}], "hybrid functionals": [{"method": "HSE06", "program": "our DFT code", "values": {"formation energy": -0.615}, "volume_above_measured_percent": 2.7, "magnetic_order": "antiferromagnetic", "vCPU_hours": 11, "longest_run": "Our DFT code, HSE06 relaxation (6 atoms, 256 k-points, spin-polarised, 5 steps): 20 min on 16 vCPUs (AMD EPYC)", "notes_on_the_results": {"notes": ["Its formation energy is from ω-Ti (space group P6/mmm, ferrimagnetic in the lowest state that our search found in HSE06, unlike the real metal; HSE06 puts this form 38 meV per atom lower than hcp Ti), fcc Ni (space group Fm-3m, antiferromagnetic in the lowest state that our search found in HSE06, unlike the real metal) and rhombohedral Sb (space group R-3m)."]}}, {"method": "HSE06+D3", "program": "our DFT code", "values": {"formation energy": -0.67}, "volume_above_measured_percent": -3.0, "magnetic_order": "antiferromagnetic", "vCPU_hours": 7.4, "longest_run": "Our DFT code, HSE06+D3 relaxation (6 atoms, 256 k-points, spin-polarised, 5 steps): 16 min on 16 vCPUs (Intel Xeon)", "notes_on_the_results": {"notes": ["Its formation energy is from ω-Ti (space group P6/mmm, ferrimagnetic in the lowest state that our search found in HSE06+D3, unlike the real metal; HSE06+D3 puts this form 37 meV per atom lower than hcp Ti), ferromagnetic fcc Ni (space group Fm-3m) and rhombohedral Sb (space group R-3m)."]}}, {"method": "HSEsol", "program": "our DFT code", "values": {"formation energy": -0.65}, "volume_above_measured_percent": -0.8, "magnetic_order": "antiferromagnetic", "vCPU_hours": 15, "longest_run": "Our DFT code, HSEsol relaxation (6 atoms, 256 k-points, spin-polarised, 5 steps): 37 min on 16 vCPUs (Intel Xeon)", "notes_on_the_results": {"notes": ["Its formation energy is from ω-Ti (space group P6/mmm, ferrimagnetic in the lowest state that our search found in HSEsol, unlike the real metal; HSEsol puts this form 27 meV per atom lower than hcp Ti), ferromagnetic fcc Ni (space group Fm-3m) and rhombohedral Sb (space group R-3m)."]}}, {"method": "r²SCAN0", "program": "our DFT code", "values": {"formation energy": -0.635}, "volume_above_measured_percent": 2.7, "magnetic_order": "antiferromagnetic", "vCPU_hours": 9.6, "longest_run": "Our DFT code, r²SCAN0 single point (6 atoms, 256 k-points, spin-polarised): 11 min on 16 vCPUs (Intel Xeon)", "notes_on_the_results": {"notes": ["Its formation energy is from ω-Ti (space group P6/mmm, ferrimagnetic in the lowest state that our search found in r²SCAN0, unlike the real metal; r²SCAN0 puts this form 99 meV per atom lower than hcp Ti), fcc Ni (space group Fm-3m, antiferromagnetic in the lowest state that our search found in r²SCAN0, unlike the real metal) and rhombohedral Sb (space group R-3m)."]}}, {"method": "HSE06, corrected for spin–orbit coupling", "program": "our DFT code", "structure_from": "HSE06", "spin_orbit_shift_from": {"formation energy": "r²SCAN+SOC in our DFT code"}, "values": {"formation energy": -0.612}, "vCPU_hours": 0.29, "longest_run": "Our DFT code, r²SCAN+SOC single point with density of states (6 atoms, 196 k-points, 1,568-point k-mesh for the density of states): 65 s on 16 vCPUs (AMD EPYC)", "notes_on_the_results": {"notes": ["Its formation energy is from ω-Ti (space group P6/mmm, ferrimagnetic in the lowest state that our search found in HSE06, unlike the real metal; HSE06 puts this form 38 meV per atom lower than hcp Ti), fcc Ni (space group Fm-3m, antiferromagnetic in the lowest state that our search found in HSE06, unlike the real metal) and rhombohedral Sb (space group R-3m)."]}}]}, "without_a_value": [{"methods": ["PBE+U in our DFT code"], "why": "It ran, and gave no value of this that we count."}, {"methods": ["SCAN in VASP"], "why": "Our set-up doesn't run it."}, {"methods": ["r²SCAN-L in VASP"], "why": "It gave no result. The electrons settled in another state when the bands were calculated."}]}